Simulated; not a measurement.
{"formula": "BaAgF5", "space_group": "P-1", "property": "lattice thermal conductivity", "of": {"temperature_K": 300}, "method": {"name": "the phonons' Boltzmann equation with three-phonon, four-phonon and isotope scattering, and wave-like tunnelling between branches, on forces from r²SCAN", "program": "The DFT code, phono3py 4.13 and FourPhonon 1.3, with our own scripts for the force constants", "known_error": "In our tests near 300 K, some in PBEsol, crystals that were too anharmonic for this method or had imaginary modes came out at 0.3 to 4 times the measured value."}, "notes": ["The crystal is taken as perfectly ordered, and any mixing of its elements on one kind of site, as in a solid solution, would usually lower the conductivity, and greatly if their masses differ widely.", "An element's sites are numbered in the order in which the structure lists them.", "Wavevectors q are in the reciprocal axes of the conventional cell.", "The remaining notes are on the crystal's structure and ground state.", "In our tests on oxides and fluorides of Cu or Ag that is beyond divalent, the gap in r²SCAN was typically 45 to 65% narrower than HSE06's, which may itself be too wide."], "caution": "Some of these results are doubtful; see the notes after them.", "values": {"conductivity_W_per_m_K": null}, "structure": {"cell": {"a": 4.646, "b": 6.231, "c": 7.628, "alpha": 89.76, "beta": 104.97, "gamma": 91.71}, "sites": [["Ag", "2i", -0.0047, 0.295, 0.1582], ["Ba", "2i", 0.3233, 0.2053, 0.6689], ["F", "2i", 0.2034, 0.9856, 0.3686], ["F", "2i", 0.2179, 0.4937, 0.3455], ["F", "2i", 0.2525, 0.8906, 0.0208], ["F", "2i", 0.2475, 0.3624, -0.0024], ["F", "2i", 0.2719, 0.7484, 0.6883]], "relaxed_in": "r²SCAN", "starting_structure": "a guess, made by putting other elements into another crystal's structure, and relaxing or resizing it with learned potentials"}, "ground_state": {"method": "r²SCAN", "program": "dft", "energy_above_hull_meV_per_atom": 7, "magnetic_order": "none"}, "notes_on_the_results": {"notes": ["The conductivity isn't settled, since at 300 K the calculated widths of its phonons are on average 13.2% of their frequencies, and we trust this perturbation theory only up to 8%. Without four-phonon scattering, whose calculated rates are unsure once they are so high, the mean width would be 7.2%. The fitted force constants give no imaginary phonon.", "The solution itself came to 0.66 W/(m K), as a mean over directions. That and the figures below may be far off, and count as no values. In our tests, crystals that were too anharmonic mostly came out at 0.4 to 0.9 times their measured conductivities, but CuI at 4 times. The force constants were fitted to the forces in 142 randomly displaced supercells, with Born charges found by perturbation theory with r²SCAN.", "By direction, the solution came to 0.72 W/(m K) along a, 0.53 along b and 0.73 along c, and its principal values are 0.41, 0.75 and 0.80. The lowest lies 34° from b.", "The heat capacity is 2.38 MJ/(m³ K). In displacements as large as classical thermal motion's, the cubic forces are 20% of the harmonic ones. The strongest bonds set that figure, which says little of a loosely held atom. Over all the modes, most of which carry little heat, the phonons' widths are on average 13.2% of their frequencies, and would be 7.2% without four-phonon scattering. Four-phonon collisions make 35% of the scattering of those that carry the heat.", "Half of the heat is carried by phonons below 39 cm⁻¹, and nine tenths below 247, in a spectrum that reaches 611 and whose widest gap runs from 318 to 442. Half is carried by free paths of over 1.3 nm, in modes that hold 1.7% of the heat capacity. Half is carried by phonons that are faster than 1.7 km/s, and half by those that live longer than 0.81 ps. These medians follow whichever modes still carry the heat, so more scattering can raise them.", "By frequency, in steps of 50 cm⁻¹ from zero, the shares of the heat are 58, 20, 4, 2, 5 and 5%, with 4% above 300. By branch, counted from the lowest at each wavevector, the first 6 carry 23, 24, 10, 5, 5 and 3%, and the other 36 together 30%.", "These are the 8 modes with the largest shares of the heat on this mesh of 539 wavevectors, each with its number of equivalent wavevectors, its frequency, speed and lifetime, and their joint share: branch 1 at q = (0, 1/7, 0), ×2, 11 cm⁻¹, 3.0 km/s, 7.2 ps, 3.4%; branch 2 at q = (0, 0, 1/7), ×2, 12 cm⁻¹, 1.8 km/s, 20 ps, 2.6%; branch 2 at q = (1/11, 0, −1/7), ×2, 20 cm⁻¹, 2.6 km/s, 7.9 ps, 2.2%; branch 2 at q = (0, 1/7, 0), ×2, 16 cm⁻¹, 2.4 km/s, 7.2 ps, 2.2%; branch 2 at q = (1/11, 0, 0), ×2, 14 cm⁻¹, 2.2 km/s, 9.7 ps, 2.0%; branch 1 at q = (1/11, 1/7, −1/7), ×2, 11 cm⁻¹, 3.2 km/s, 4.8 ps, 1.9%; branch 3 at q = (0, 1/7, 0), ×2, 23 cm⁻¹, 3.4 km/s, 2.5 ps, 1.6%; branch 1 at q = (1/11, 0, 0), ×2, 11 cm⁻¹, 1.8 km/s, 9.9 ps, 1.4%. The modes nearest Γ also stand for the longer waves that the mesh misses, so their shares, and those of the lowest frequencies, depend on the mesh. The four-phonon rates are sampled at random, so the lifetime and share of a mode that is scattered mostly that way can be far off.", "It would be 40% higher without four-phonon scattering, the same with one isotope of each element, and the same by relaxation times, which treat every collision as resisting the flow. Tunnelling between modes gives 56% of it, or 0.37 W/(m K), which is left out of the shares of the heat above. Our own correction for the longest sound waves, which phono3py's mesh samples poorly, gives 5% of the conductivity. In grains of 100 nm, whose walls scatter every phonon, it is 0.64 W/(m K), or 97% as much. That includes 0.37 W/(m K) of tunnelling, which was calculated again with the walls' scattering added to the modes' widths. Of the heat in those grains, tunnelling aside, half is carried below 42 cm⁻¹ and nine tenths below 255, and the lowest three branches carry 55%. With tunnelling, the conductivity within such a grain is 0.70 W/(m K) along a, 0.52 along b and 0.71 along c. Tunnelling isn't calculated again for the mean values without four-phonon scattering and with one isotope of each element, but is held at 0.37 W/(m K).", "By the fitted force constants, the lowest optical mode at Γ is 28 cm⁻¹, with 66% of its kinetic energy on F (31% on F3 and 19% on F4), 23% on Ba and 11% on Ag; and the lowest mode of the waves that double the cell, at q = (1/2, 1/2, 0), is 20 cm⁻¹, with 47% of its kinetic energy on Ba, 42% on F (18% on F5 and 11% on F2) and 11% on Ag. Under 40 cm⁻¹ the fit can be off by tens of cm⁻¹, and can hide a weak instability. A mode can be low because its atoms are heavy, so these shares needn't show which atom is held most loosely.", "At 300 K its phonons are strongly damped. Heat then also shifts their frequencies, which is left out, and can change the value by a third or more.", "Its harmonic spectrum, by frozen waves, leaves it unsettled whether any mode is imaginary. The lowest came out at 12i cm⁻¹ at q = (−1/3, 1/2, 1/6)."]}, "run_times": {"this_property": ["Drawing of randomly displaced supercells: 2 s on 4 vCPUs (AMD EPYC).", "r²SCAN single point, 140 runs: from 8 s (56 atoms, 2×2×2 k-mesh) to 29 s (70 atoms, 18 k-points) on 16 vCPUs, summing to 30 min.", "r²SCAN single point, 6 runs (42 atoms, 2×2×2 k-mesh): 13 to 18 s each on 4 vCPUs (AMD EPYC), summing to 90 s.", "r²SCAN DFPT permittivity and Born charges with their ground state (14 atoms, 112 k-points, further k-points of its own for the field's response): 31 s on 16 vCPUs (AMD EPYC).", "phono3py and FourPhonon, phonon Boltzmann transport with three-phonon scattering and randomly sampled four-phonon processes, after a fit of force constants to given forces (14 atoms, 539 three-phonon q-points): 7.7 min on 16 vCPUs (AMD EPYC).", "Together these used 10 vCPU-hours."]}}